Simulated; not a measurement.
{"formula": "LaTiSbO6", "space_group": "P312", "property": "spin–orbit splittings at the band edges", "method": {"name": "r²SCAN with spin–orbit coupling", "program": "dft", "known_error": "In our tests on 11 semiconductors with no atom heavier than tellurium, r²SCAN's split-off energies were typically 5% under the measured ones (in Carrier and Wei, arXiv:cond-mat/0403409), while its gaps are usually too narrow, and its spin splittings have had only one test against measurement (Sakano et al., arXiv:1205.3005)."}, "notes": ["The bands, and so the gap, were made self-consistent with spin–orbit coupling, with no atom moved.", "Coordinates of k are in the reciprocal axes of the conventional cell.", "The remaining notes are on the crystal's structure and ground state.", "In a wide-gap oxide of Ti, V, Nb, Ta, Mo or W, the gap in r²SCAN is typically 0 to 15% below the measured edge of absorption, by our tests."], "caution": "The crystal's structure or ground state is in some doubt; see the notes after the results.", "structure": {"cell": {"a": 5.225, "c": 5.187}, "sites": [["La", "1a", 0, 0, 0], ["Ti", "1d", "1/3", "2/3", 0.5], ["Sb", "1f", "2/3", "1/3", 0.5], ["O", "6l", 0.0019, 0.3754, 0.289]], "relaxed_in": "r²SCAN", "starting_structure": "a calculated one from the Materials Project"}, "values": {"r²SCAN_gap_without_the_coupling_eV": 3.47, "r²SCAN_gap_with_the_coupling_eV": 3.47, "valence_top_at": "near k = (0.24, 0.24, 0.11)", "conduction_bottom_at": "Γ", "valence_spin_splitting_meV": 13, "conduction_spin_splitting_meV": 0, "conduction_spin_splitting_coefficient_α_eV_Å": "under 0.05"}, "ground_state": {"method": "r²SCAN", "program": "dft", "energy_above_hull_meV_per_atom": 8, "magnetic_order": "none"}, "notes_on_the_results": {"notes": ["Without the coupling, neither edge is a threefold level that lies clear of the other bands, so no split-off energy is given.", "Spins at the valence edge: the band's two branches lie 13 meV apart. The edge is a valley away from the k-points at which time reversal makes them meet, so it has no linear coefficient.", "Spins at the conduction edge: the band's two branches lie within 1 meV of each other. Near Γ they have no splitting that is linear in k, or one with a coefficient under 0.05 eV Å. The fit gives about 0.007, which is too small to be resolved here.", "The remaining notes are on the crystal's structure and ground state.", "The crystal lies 8 meV per atom above another structure of this formula, one built by analogy with a form of LaTiTaO₆, in space group Pna2_1."]}, "run_times": {"this_property": ["r²SCAN+SOC single point with band energies (9 atoms, 81 k-points, with a search for the band edges over many further k-points): 14 s on 16 vCPUs (AMD EPYC)."]}}